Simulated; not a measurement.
{"formula": "AuSnSe", "space_group": "Pnma", "property": "band gap", "method": {"name": "HSE06, without phonons or spin–orbit coupling, but for the values that name the coupling", "program": "dft", "known_error": "In our tests HSE06 closed several narrow gaps, of up to 0.3 eV, and an optical one of 0.75 eV. A zero can also be false where the real crystal has a lower symmetry."}, "notes": ["The calculation keeps the crystal's symmetry, so it could miss a gap that needs orbitals or charges to order, or atoms to pair."], "structure": {"cell": {"a": 7.016, "b": 5.961, "c": 6.92}, "sites": [["Au", "4c", 0.0022, 0.25, 0.0029], ["Sn", "4c", 0.1468, 0.25, 0.6441], ["Se", "4c", 0.368, 0.25, 0.1325]], "relaxed_in": "r²SCAN+rVV10", "starting_structure": "a calculated one from the Alexandria database"}, "values": {"band_gap_eV": 0.0, "band_gap_with_spin_orbit_eV": 0.0}, "ground_state": {"method": "r²SCAN+rVV10", "program": "dft", "energy_above_hull_meV_per_atom": 80, "band_gap_eV": 0.0, "band_gap_with_spin_orbit_eV": 0.0, "magnetic_order": "none"}, "notes_on_the_results": {"notes": ["When HSE06 is made self-consistent with spin–orbit coupling, there is still no gap."]}, "run_times": {"this_property": ["HSE06 single point with band energies (12 atoms, 54 k-points, bands at 8 k-points): 1.8 min on 16 vCPUs (Intel Xeon).", "r²SCAN+SOC single point with band energies (12 atoms, 96 k-points, with a search for the band edges over many further k-points): 15 s on 16 vCPUs (AMD EPYC).", "HSE06+SOC single point with band energies (12 atoms, 54 k-points, bands at 3 k-points): 12 min on 16 vCPUs (Intel Xeon).", "r²SCAN single point (12 atoms, 36 k-points): 8 s on 4 vCPUs (AMD EPYC).", "r²SCAN single point (12 atoms, 300 k-points): 8 s on 16 vCPUs (AMD EPYC).", "r²SCAN single point with band energies (12 atoms, 160 k-points, bands at 165 k-points): 26 s on 16 vCPUs (Intel Xeon).", "Together these used 3.9 vCPU-hours."]}}